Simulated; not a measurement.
{"formula": "CdBe2Se3", "space_group": "Fdd2", "property": "point defect", "of": {"defect": "Se on Cd's site"}, "method": {"name": "DD-RSH-CAM supercell at one k-point, with the atoms held where r²SCAN left them after a search in PBEsol, and corrected for its size", "program": "VASP 6.6.1, with our DFT code for the band gap and the permittivities, and pydefect 0.10.1 for the correction"}, "notes": ["Charges from +4 to −2 were calculated, in a supercell of 72 atoms whose images lie 10.8 Å apart. There, at one mean-value k-point, away from Γ, VASP relaxed 27 defect structures with PBEsol, and then, with r²SCAN, the best at each charge that the defect held. A relaxation stops, often at its first step in the second functional, once it is predicted to gain under 4 meV more in the first or 8 meV in the second, and that gain is counted. One that runs out of steps may have up to 50 meV left. The size correction (after Kumagai and Oba) uses a static permittivity of 8.8 to 9.3 by axis.", "Only the nearest neighbours are listed, so longer bonds may be left out.", "The remaining notes are on the crystal's structure and ground state.", "The gap in r²SCAN is typically 20 to 30% too narrow, by our tests."], "structure": {"cell": {"a": 7.817, "b": 23.376, "c": 10.769}, "sites": [["Cd", "16b", 0.0056, 0.172, 0], ["Be", "8a", 0, 0, 0.0007], ["Be", "8a", 0, 0, 0.4989], ["Be", "16b", 0.0016, 0.1649, 0.4972], ["Se", "16b", 0.0033, 0.2635, 0.1389], ["Se", "16b", 0.0268, 0.4243, 0.6218], ["Se", "16b", 0.0283, 0.082, 0.6102]], "relaxed_in": "r²SCAN", "starting_structure": "a calculated one from the Alexandria database"}, "values": {"host_band_gap_eV": 3.85, "stable_charges": [2, 1, 0, -2], "transition_levels": [{"charges": "+2/+1", "above_valence_band_eV": 0.42, "below_conduction_band_eV": 3.42}, {"charges": "+1/0", "above_valence_band_eV": 0.86, "below_conduction_band_eV": 2.98}, {"charges": "0/-2", "above_valence_band_eV": 2.04, "below_conduction_band_eV": 1.81}]}, "ground_state": {"method": "r²SCAN", "program": "our DFT code", "energy_above_hull_meV_per_atom": 52, "magnetic_order": "none"}, "notes_on_the_results": {"notes": ["VASP then ran DD-RSH-CAM on five of the defect's structures and on the perfect cell, with the atoms held. Those are the states that were stable in r²SCAN or might become so, and the hybrid hasn't tested any other charge. The valence-band top is the perfect cell's highest level, moved by r²SCAN's step from its k-point to the true top, and the gap of 3.8 eV is DD-RSH-CAM's by our DFT code. DD-RSH-CAM's share of exact exchange falls from 100% at short range to 17% at long range, which is the inverse of the crystal's electronic permittivity, and is half way between at 0.4 Å.", "As the Fermi level rises through the gap, the defect's charge goes from +2 to +1, then 0, then −2. (+2/+1) lies 0.42 eV above the valence-band top and 3.42 eV below the conduction-band bottom. (+1/0) lies 0.86 eV above the valence-band top and 2.98 eV below the conduction-band bottom. (0/−2) lies 2.04 eV above the valence-band top and 1.81 eV below the conduction-band bottom. It takes more than one electron at once (negative U), and there the charge −1 lies 0.13 eV higher.", "Counting from the valence-band top, the study from r²SCAN's energies, in HSE06's gap of 3.3 eV, has (+2/+1) at 0.27 eV; (+1/0) at 0.73 eV; (0/−2) at 1.81 eV. That puts (+2/+1) 3.07 eV, (+1/0) 2.61 eV and (0/−2) 1.53 eV below HSE06's conduction-band bottom.", "At a charge of +2, it has 4 Se at 2.51 to 2.65 Å, where Cd had 4 Se at 2.61 Å. At a charge of +1, with one unpaired electron and 82% of the atoms' spin on two Se, it has 4 Se at 2.54 to 3.04 Å, where Cd had 4 Se at 2.61 Å, and lies 0.4 Å off the site. At a charge of 0, it has 3 Se at 2.53 to 2.61 Å, where Cd had 4 Se at 2.61 Å (of which 1 Se is now 3.33 Å away), and lies 0.7 Å off the site. At a charge of −2, it has 1 Be at 2.17 Å and 1 Se at 2.32 Å, where Cd had 4 Se at 2.61 Å (of which 3 Se are now 3.02 to 3.59 Å away), and lies 1.6 Å off the site, and one Se atom has moved 0.8 Å away from the defect's site."], "on_the_method": {"known_error": "This sort of defect wasn't checked systematically, but donors' levels deeper than 0.1 eV were 0.4 eV from measured ones on average, and anion vacancies' 0.2 eV."}}, "run_times": {"this_property": ["Our DFT code, r²SCAN DFPT permittivity and Born charges with their ground state (24 atoms, 32 k-points, further k-points of its own for the field's response): 70 s on 16 vCPUs (AMD EPYC).", "Our DFT code, RPA@r²SCAN dielectric matrix at one q-point with its ground state (24 atoms, 2 k-points, 2,052 empty bands, 150 eV screening cutoff): 96 s on 16 vCPUs (AMD EPYC).", "Our DFT code, DD-RSH-CAM single point (24 atoms, 25 k-points): 3.7 min on 16 vCPUs (AMD EPYC).", "Our DFT code, DD-RSH-CAM's screened stand-in single point with band energies (24 atoms, 25 k-points, bands at 2 k-points): 4.6 min on 16 vCPUs (AMD EPYC).", "Our DFT code, r²SCAN single point (24 atoms, 25 k-points): 26 s on 4 vCPUs (AMD EPYC).", "Our DFT code, HSE06 single point with band energies (24 atoms, 25 k-points, bands at 2 k-points): 4.1 min on 16 vCPUs (AMD EPYC).", "Our DFT code, r²SCAN single point with band energies (24 atoms, 48 k-points, bands at 4 k-points): 36 s on 4 vCPUs (AMD EPYC).", "Our DFT code, r²SCAN DFPT Γ-point phonons, permittivity and Born charges with their ground state (24 atoms, 32 k-points, further k-points of its own for the field's response): 3.4 min on 16 vCPUs (AMD EPYC).", "pydefect, finite-size charge corrections, 29 runs: 2 to 3 s each on 4 vCPUs, summing to 67 s.", "Its runs, timed or not, include those on the perfect crystal, and the semilocal search for the defect's structures."]}}